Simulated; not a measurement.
{"formula": "Eu2FeSbO6", "space_group": "C2/m", "property": "Mössbauer parameters", "of": {"nucleus": "121Sb"}, "method": {"name": "r²SCAN", "program": "dft", "known_error": "In our tests its isomer shifts missed 16 measured ones by 0.5 mm/s on average, and its quadrupole couplings missed 83 measured ones of various elements, three of them Sb's, by 10% in the median."}, "notes": ["The parameters are for atoms at rest. Velocities are for the γ ray of 37.13 keV. They are calculated without the U, on the structure and in the magnetic order that r²SCAN+U gave. The coupling is eQVzz, for the ground level's tabulated quadrupole moment Q of −543 mb (Stone, IAEA, INDC(NDS)-0833, 2021).", "The hyperfine field rests on the calculated magnetic order, leaves out its orbital and dipolar parts, and isn't given as a value. At Sb in Pd₂MnSb it was 15% too large (Phys. Rev. C 13, OSTI 7362589).", "The isomer shift is against InSb, from the density at the nucleus by a straight line that is fitted to the measured shifts of 16 sites. In our tests that line put InSb itself at +0.47 mm/s, and not at zero. How well it ranks similar crystals hasn't been tested.", "Spin–orbit coupling is left out, which can move the gradients at and beside Eu and Sb. In our tests it moved some heavy elements' by next to nothing, and Bi's in Bi₂Se₃ by over half.", "The gradients are those of the magnetic state, whose order, uneven filling of the orbitals or slight distortion can give a site a gradient or an asymmetry that the structure's symmetry forbids.", "The remaining notes are on the crystal's structure and ground state.", "r²SCAN can make the volume of a compound of divalent Eu 5% too small. It also binds trivalent Eu too weakly, by about 0.6 eV for each Eu atom beyond its usual error, in our test against measurement.", "r²SCAN+U can choose the wrong magnetic order, or give one to a crystal that really has none.", "With a U, an order of the d orbitals can distort a crystal far more than it really does."], "caution": "The crystal's structure or ground state is in some doubt; see the notes after the results.", "values": {"sites": {"Sb": {"isomer_shift_mm_per_s": 8.1, "quadrupole_coupling_mm_per_s": -0.98, "Vzz_1e21_V_per_m2": 2.24, "asymmetry": 0.79, "Vzz_axis": "towards a neighbouring O", "contact_hyperfine_field_T": null}}}, "structure": {"cell": {"a": 9.638, "b": 5.621, "c": 5.728, "beta": 125.47}, "sites": [["Eu", "4i", 0.2497, 0, 0.7361], ["Fe", "2a", 0, 0, 0], ["Sb", "2d", 0, 0.5, 0.5], ["O", "4i", 0.2566, 0, 0.1628], ["O", "8j", 0.0545, 0.2553, 0.3175]], "relaxed_in": "r²SCAN+U (U = 2.5 eV on Fe)", "starting_structure": "a calculated one from the Alexandria database"}, "ground_state": {"method": "r²SCAN+U", "program": "dft", "energy_above_hull_meV_per_atom": 24, "magnetic_order": "ferrimagnetic", "kind_of_order_is_decided_in_this_method": false}, "notes_on_the_results": {"notes": ["At Sb the calculation gives a contact hyperfine field of −32.1 T, counted as positive along the crystal's net spin moment.", "By Löwdin's projections, Sb's valence shell holds 0.93 s and 1.79 p electrons, of which the p orbital along the axis of Vzz holds 0.60 electrons, and the two across it 0.60 each on average. These counts move charge from anions to cations, so they compare only between sites with like neighbours, and to about 0.03 electron. In our tests an imbalance of under 0.2 electron followed the gradient poorly. In a few test crystals an s electron was worth about −19 mm/s of shift, and a p electron +1.", "The remaining notes are on the crystal's structure and ground state.", "The crystal's relaxation began in space group Fm-3m with 10 atoms in the primitive cell, and didn't keep that symmetry.", "The crystal lies 24 meV per atom above another structure of this formula, one built by analogy in space group P2_1/c.", "Its Eu has a moment of about 6 μB, which marks it as trivalent, or nearly so. The real trivalent ion has no moment in its ground state, since its orbital moment, which is left out here, cancels its spin. r²SCAN+U also puts its one empty majority-spin 4f level at or just above the Fermi level, which closes any real gap or makes it far too narrow.", "The magnetic order is undecided, since the lowest states are too close to rank with confidence.", "The electrons with a U may settle in several states, and this is the lowest that a search found in this cell.", "r²SCAN puts europium's filled 4f states too high, which often closes a gap, and then makes its magnetic order unreliable. In that functional the crystal's electrons nearly fill whole bands, so the real one may well be a semiconductor."]}, "run_times": {"this_property": ["r²SCAN single point (20 atoms, 32 k-points, spin-polarised): 2.7 min on 4 vCPUs (Intel Xeon).", "r²SCAN single point, 2 runs (20 atoms, 375 k-points, spin-polarised): 2.6 to 3.7 min each on 16 vCPUs (Intel Xeon).", "r²SCAN single point with electric field gradients, 2 runs (20 atoms, spin-polarised): 2.6 min (768 k-points) and 4.4 min (375 k-points) on 16 vCPUs.", "Together these used 3.7 vCPU-hours."]}}